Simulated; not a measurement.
{"formula": "Ca3MgSn", "space_group": "Cmcm", "property": "Mössbauer parameters", "of": {"nucleus": "119Sn"}, "method": {"name": "r²SCAN", "program": "dft", "known_error": "In our tests its isomer shifts missed 27 measured ones by 0.12 mm/s on average, and its splittings were typically a quarter off, and too large for tin(II)."}, "notes": ["The parameters are for atoms at rest. Velocities are for the γ ray of 23.87 keV. The splitting has the sign of eQVzz, for the excited level's tabulated quadrupole moment Q of −132 mb (Stone, IAEA, INDC(NDS)-0833, 2021).", "The isomer shift is against CaSnO₃ or SnO₂, from the density at the nucleus by a straight line that is fitted to the measured shifts of 27 sites. How well it ranks similar crystals hasn't been tested.", "Spin–orbit coupling is left out, which can move the gradients at and beside Sn. In our tests it moved some heavy elements' by next to nothing, and Bi's in Bi₂Se₃ by over half."], "structure": {"cell": {"a": 5.278, "b": 16.058, "c": 7.194}, "sites": [["Ca", "4c", 0, 0.1973, 0.25], ["Ca", "8f", 0, 0.3894, 0.0092], ["Mg", "4c", 0, 0.9898, 0.25], ["Sn", "4c", 0, 0.8032, 0.25]], "relaxed_in": "r²SCAN", "starting_structure": "a calculated one from the Alexandria database"}, "values": {"sites": {"Sn": {"isomer_shift_mm_per_s": 1.8, "quadrupole_splitting_mm_per_s": 0.68, "Vzz_1e21_V_per_m2": -7.95, "asymmetry": 0.43, "Vzz_axis": "along a"}}}, "ground_state": {"method": "r²SCAN", "program": "dft", "energy_above_hull_meV_per_atom": 102, "magnetic_order": "none"}, "notes_on_the_results": {"notes": ["By Löwdin's projections, Sn's valence shell holds 1.48 s and 3.73 p electrons, of which the p orbital along the axis of Vzz holds 1.27 electrons, and the two across it 1.23 each on average. These counts move charge from anions to cations, so they compare only between sites with like neighbours, and to about 0.03 electron. In our tests an imbalance of under 0.2 electron followed the gradient poorly. In a few test crystals an s electron was worth about +3.6 mm/s of shift, and a p electron −0.4."]}, "run_times": {"this_property": ["r²SCAN single point with electric field gradients, 2 runs (10 atoms): 13 s (576 k-points) and 22 s (1,344 k-points) on 16 vCPUs (AMD EPYC).", "r²SCAN single point (10 atoms, 320 k-points): 31 s on 4 vCPUs (AMD EPYC).", "Together these used 11 vCPU-minutes."]}}